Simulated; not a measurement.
{"series": "The intrinsic stacking fault on (1 1 1) in zinc-blende CdTe, by normal strain", "what_changes": "the normal strain", "about": "These values are gathered from the members' own records, and the series may have further members that aren't given here. A pair of members is compared in the methods that have both. The methods disagree on it if two put it in opposite orders, each by more than any stated margin, and it's otherwise too close to tell if one is within that margin. Signs are counted likewise. A percentage is null where the mean size is within the margin. Agreement between methods doesn't show that they're right.", "quantities": [{"quantity": "the fault's energy, in mJ/m²", "methods_and_checks": [{"for": ["−3% of normal strain", "+3% of normal strain"], "about": "r²SCAN relaxed a member in the DFT code, with plane waves and PAW, and any other functional is a single point on that structure, scaled to its own volume but for HSE06 and TASK. The strain lies along the normal, with the plane's lattice held. Every functional's energy is at r²SCAN's constant normal stress, and counts the work done against that, which is most of the strain's effect, so their agreement on it says little. Against measured intrinsic, I2 and single Shockley faults in 20 semiconductors, the median error was 10% (6 mJ/m²) in r²SCAN, 11% in HSE06, 18% in PBEsol and 29% in LDA. r²SCAN missed by a factor of 1.7 to 4.6 in ZnO, where it was low, and in GaN, InN, BeO, ZnS and ZnSe, where it was high. Other stackings' energies weren't checked. The effect of strain or of carriers hasn't been checked against measurements."}, {"for": ["none"], "about": "r²SCAN relaxed a member in the DFT code, with plane waves and PAW, and any other functional is a single point on that structure, scaled to its own volume but for HSE06 and TASK. Against measured intrinsic, I2 and single Shockley faults in 20 semiconductors, the median error was 10% (6 mJ/m²) in r²SCAN, 11% in HSE06, 18% in PBEsol and 29% in LDA. r²SCAN missed by a factor of 1.7 to 4.6 in ZnO, where it was low, and in GaN, InN, BeO, ZnS and ZnSe, where it was high. Other stackings' energies weren't checked."}], "members": [{"member": "−3% of normal strain", "r2SCAN": 13.8, "HSE06": 12.7, "PBEsol": 15.9, "LDA": 18.9}, {"member": "none", "r2SCAN": 9.3, "HSE06": 9.2, "PBEsol": 11.8, "LDA": 14.4}, {"member": "+3% of normal strain", "r2SCAN": 6.4, "HSE06": 6.8, "PBEsol": 9.1, "LDA": 11.3}], "agreement": {"margin": 2.0, "all methods": {"on_each_member's_sign": {"agree": 3, "disagree": 0}, "on_each_pair's_order": {"agree": 3, "disagree": 0}}, "HSE06 against r2SCAN": {"on_each_member's_sign": {"agree": 3, "disagree": 0}, "on_each_pair's_order": {"agree": 3, "disagree": 0}, "mean_difference": -0.267, "mean_absolute_difference_as_percent_of_the_mean_size": 5.4, "mean_absolute_difference_in_changes_between_members_as_percent_of_their_mean_size": 20.3}, "PBEsol against r2SCAN": {"on_each_member's_sign": {"agree": 3, "disagree": 0}, "on_each_pair's_order": {"agree": 3, "disagree": 0}, "mean_difference": 2.43, "mean_absolute_difference_as_percent_of_the_mean_size": 24.7, "mean_absolute_difference_in_changes_between_members_as_percent_of_their_mean_size": 8.1}, "LDA against r2SCAN": {"on_each_member's_sign": {"agree": 3, "disagree": 0}, "on_each_pair's_order": {"agree": 3, "disagree": 0}, "mean_difference": 5.03, "mean_absolute_difference_as_percent_of_the_mean_size": 51.2, "mean_absolute_difference_in_changes_between_members_as_percent_of_their_mean_size": 2.7}}}, {"quantity": "the narrowing of the gap in the repeated cell, in eV", "methods_and_checks": [{"for": ["−3% of normal strain", "+3% of normal strain"], "about": "Repeating the fault confines an edge that it doesn't bind, which lessens a narrowing or makes it negative. A lone fault has no such part. r²SCAN relaxed a member in the DFT code, with plane waves and PAW, and any other functional is a single point on that structure, scaled to its own volume but for HSE06 and TASK. Against 12 measured falls of an exciton's energy at stacking faults, HSE06's narrowing had a median error of 23% (0.03 eV). It was within 15% for six of seven faults in 4H-SiC and 78% too large for the (4,1) fault, and 31 to 52% too small in GaN, ZnO and GaAs. Other boundaries' levels weren't checked. Cells half as long again moved five narrowings by 0.02 eV (14%) on average, and more than doubled 3C-SiC's, which is polar. The effect of strain or of carriers hasn't been checked against measurements."}, {"for": ["none"], "about": "Repeating the fault confines an edge that it doesn't bind, which lessens a narrowing or makes it negative. A lone fault has no such part. r²SCAN relaxed a member in the DFT code, with plane waves and PAW, and any other functional is a single point on that structure, scaled to its own volume but for HSE06 and TASK. Against 12 measured falls of an exciton's energy at stacking faults, HSE06's narrowing had a median error of 23% (0.03 eV). It was within 15% for six of seven faults in 4H-SiC and 78% too large for the (4,1) fault, and 31 to 52% too small in GaN, ZnO and GaAs. Other boundaries' levels weren't checked. Cells half as long again moved five narrowings by 0.02 eV (14%) on average, and more than doubled 3C-SiC's, which is polar."}], "members": [{"member": "−3% of normal strain", "HSE06": -0.016, "r2SCAN": -0.017, "TASK": -0.017}, {"member": "none", "HSE06": -0.004, "r2SCAN": -0.004, "TASK": -0.005}, {"member": "+3% of normal strain", "HSE06": -0.003, "r2SCAN": -0.004, "TASK": -0.005}], "agreement": {"margin": 0.01, "all methods": {"on_each_member's_sign": {"agree": 1, "disagree": 0, "too_close_to_tell": 2}, "on_each_pair's_order": {"agree": 2, "disagree": 0, "too_close_to_tell": 1}}, "r2SCAN against HSE06": {"on_each_member's_sign": {"agree": 1, "disagree": 0, "too_close_to_tell": 2}, "on_each_pair's_order": {"agree": 2, "disagree": 0, "too_close_to_tell": 1}, "mean_difference": -0.000667, "mean_absolute_difference_as_percent_of_the_mean_size": null, "mean_absolute_difference_in_changes_between_members_as_percent_of_their_mean_size": null}, "TASK against HSE06": {"on_each_member's_sign": {"agree": 1, "disagree": 0, "too_close_to_tell": 2}, "on_each_pair's_order": {"agree": 2, "disagree": 0, "too_close_to_tell": 1}, "mean_difference": -0.00133, "mean_absolute_difference_as_percent_of_the_mean_size": null, "mean_absolute_difference_in_changes_between_members_as_percent_of_their_mean_size": null}}}]}